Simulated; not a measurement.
{"material": "amorphous SiO₂/largely crystalline HfO₂ with an oxide layer of 50% Al and 50% Ca, at 3.6×10¹⁴ cations/cm²", "family": "thinner and thicker dipole layers between amorphous silica and largely crystalline hafnia", "design": {"dopant": "Al", "codopant": "Ca", "share": 50, "cations": 4}, "added_cations_1e14_per_cm2": {"Al": 1.81, "Ca": 1.81}, "method": "Learned potentials made this structure. NEP89 quenched the two films, and PET-MAD relaxed them, and then, with every mass set to 25 u, melted the middle of the stack at 5000 K, held it at 3200 K for 4.5 ps, cooled it to 1400 K in 9 ps and then to 100 K, and relaxed it. r²SCAN at 500 eV (PAW, Γ point, dipole correction) then relaxed it for up to 12 steps, towards 0.12 eV/Å. Atoms tagged 0 stayed where the potentials put them, and those tagged 2 moved as one body. The undoped stacks' and crystalline oxides' values were calculated beforehand in the DFT code, with the same PAW files. A threshold shift is the vacuum step of a blank, which is the same stack with a layer of HfO₂, less this stack's. The blank's layer has as many cations as this one. What HSE06 adds to the blank is taken from a blank with eight. No cell was tested for whether bonds still join the silica to the hafnia.", "check_against_measurements": "At this dose the method failed its check. With La, Al and Y, mean shifts from the blank were 0.165 V off, where predicting no shift gives 0.166, though the three came out in the measured order. From the stack with no layer, which wasn't the check's zero, they were 0.05 V off. The measured values were interpolated or scaled from other doses, and the other elements and quantities are unchecked at this one. Measured with Al alone, in other stacks: +40 mV for each 10¹⁴/cm² (Suarez-Segovia et al., IEEE Electron Device Letters), and +0.12 V for 0.56 nm of its oxide (Zheng et al., IEEE Transactions on Electron Devices, 2022). No measured shift was compared for Ca.", "limits": "There is no silicon channel, gate metal or fixed charge, and the layer was put at the interface by hand. The potentials have no explicit long-range electrostatics. PET-MAD's energies favour large dipoles more than r²SCAN's do, so it probably exaggerates differences between layers. The slab's free faces can set its gap. The melt's height is fixed by an assumed volume for each oxide, which the added thickness mostly repeats.", "note": "This is one small glass. Its step scatters from glass to glass by 0.6 to 1.2 V, depending on the layer, so only the mean of many is a prediction. A state's shares are as the DFT code divides it among the atoms, and another division would give other shares.", "zero_of_the_shifts": "The blank only adds HfO₂ to HfO₂, which should shift nothing, yet its vacuum step lies 0.21 ± 0.05 V from that of the stack with no layer, for an unknown cause. So the zero of these shifts is unsure by about that much, and those from the blank were mostly more negative than the measured ones.", "threshold_shift_of_all_cells_V": {"mean": -0.305, "standard_error": 0.076, "cells": 128, "mean_from_the_stack_with_no_layer": -0.091}, "r2SCAN": {"vacuum_step_hafnia_less_silica_eV": -0.513, "slab_gap_eV": 3.841, "highest_filled_state_shares": {"O": 0.93, "Si": 0.04, "Hf": 0.01, "Ca": 0.02, "Al": 0.0}, "lowest_empty_state_shares": {"O": 0.61, "Si": 0.36, "Hf": 0.01, "Ca": 0.01, "Al": 0.01}, "threshold_shift_V": -0.95, "largest_force_left_eV_per_angstrom": 0.101, "dopants": {"Al": {"effective_coordination_number": 3.97, "oxygen_bond_angstrom": 1.763, "share_of_its_oxygens_on_Si": 0.57, "share_of_its_oxygens_on_Hf": 0.43}, "Ca": {"effective_coordination_number": 4.48, "oxygen_bond_angstrom": 2.321, "share_of_its_oxygens_on_Si": 0.8, "share_of_its_oxygens_on_Hf": 0.4}}, "Si_O_Si_bridges": 39, "oxygens_on_one_Si": 18, "O_O_bonds": 0}, "structure_from_the_learned_potentials": {"cell_angstrom": [10.5, 10.5, 27.0], "elements": "O Si O Si O O Si Si O Si O Si O O O O Si O O O O Si Si O O O Si O O O O O Si O O O O Si O O O O Si O O Si Si Si O O O Si O O Si O O O O O O Si Si O O O O O Si Si Si Si O O O O O Hf O Hf O Hf O O O O Hf O O O Hf O O O Hf Hf O O O O O Hf O O O Hf O O O O O Hf Hf Hf Hf Hf Hf O O Hf O O O O Hf Hf O Hf O O Hf O Hf O O O O Hf Hf Hf O O O O O O O Ca O Al Ca Al O", "tags": "110001111000001110101000011001101010100010010100000011001001111111111100121211121111221212211211111221221222122112122122212212122222111122121211111111111", "positions_angstrom": [[4.218, 7.404, 15.962], [6.714, 4.069, 10.569], [5.775, 4.204, 5.39], [0.482, 7.724, 6.034], [7.397, 4.171, 7.4], [2.818, 3.333, 9.721], [5.489, 0.068, 10.513], [3.879, 7.682, 14.357], [7.02, 6.203, 13.458], [7.151, 4.893, 5.953], [1.87, 5.605, 8.269], [2.647, 4.184, 8.279], [4.549, 8.046, 6.291], [10.038, 4.964, 7.265], [6.939, 2.868, 9.512], [5.564, 5.217, 10.241], [6.545, 6.332, 9.542], [0.224, 9.252, 5.489], [7.408, 7.705, 9.686], [6.677, 8.81, 7.404], [7.86, 5.299, 10.253], [1.114, 0.074, 5.942], [10.056, 5.0, 5.634], [2.691, 8.866, 8.195], [0.391, 0.531, 7.31], [10.053, 5.814, 12.251], [3.175, 1.895, 10.457], [0.072, 7.45, 7.609], [1.223, 1.496, 5.161], [10.267, 5.841, 9.752], [9.415, 3.478, 10.877], [8.544, 4.627, 5.129], [2.779, 9.418, 9.769], [0.797, 4.043, 5.153], [3.045, 2.072, 12.146], [3.434, 2.932, 5.445], [6.82, 10.276, 9.589], [5.918, 7.465, 6.922], [4.088, 4.281, 7.544], [10.306, 6.548, 5.151], [3.531, 6.537, 13.344], [8.363, 1.619, 7.495], [0.286, 5.98, 8.29], [0.183, 8.675, 16.092], [2.669, 10.062, 5.995], [8.656, 3.98, 17.203], [9.507, 0.617, 8.117], [7.537, 9.067, 8.75], [5.611, 6.534, 8.215], [2.092, 7.518, 5.982], [8.942, 9.605, 8.222], [4.738, 3.371, 6.347], [0.519, 1.916, 12.113], [9.912, 1.246, 9.583], [7.131, 2.637, 7.885], [1.788, 3.089, 7.407], [8.469, 3.958, 13.923], [5.706, 2.26, 7.118], [6.842, 6.506, 5.985], [8.968, 7.86, 17.869], [1.936, 8.53, 10.755], [9.752, 1.871, 11.078], [7.028, 4.607, 13.55], [4.408, 9.421, 10.137], [4.766, 1.539, 10.275], [5.319, 8.557, 14.217], [5.956, 0.11, 12.055], [2.406, 0.574, 9.89], [1.721, 2.027, 13.202], [9.526, 5.107, 10.976], [1.808, 2.898, 5.769], [3.081, 8.616, 6.629], [2.526, 8.625, 14.392], [1.954, 8.942, 21.867], [1.777, 0.763, 14.218], [5.454, 8.94, 21.863], [3.723, 10.249, 16.273], [0.462, 6.975, 17.633], [8.965, 0.109, 18.18], [3.705, 2.543, 21.429], [1.883, 2.705, 17.334], [3.693, 1.397, 17.549], [7.397, 4.965, 16.579], [7.273, 7.868, 15.944], [3.707, 4.012, 20.038], [7.206, 4.011, 20.047], [5.39, 3.971, 16.457], [1.963, 6.499, 21.811], [2.179, 7.961, 17.68], [0.204, 4.015, 20.05], [7.204, 2.538, 21.433], [9.077, 5.291, 18.19], [5.372, 0.102, 18.184], [8.954, 6.498, 21.818], [3.633, 6.532, 17.727], [0.12, 1.687, 17.724], [9.989, 0.795, 15.922], [5.582, 7.887, 18.02], [1.899, 5.433, 18.223], [1.958, 3.691, 21.859], [7.208, 1.286, 19.847], [5.436, 9.144, 16.519], [3.713, 6.54, 19.852], [0.197, 1.289, 19.852], [7.288, 1.28, 14.057], [5.457, 5.129, 20.335], [0.202, 9.261, 20.053], [7.207, 6.539, 19.856], [3.584, 4.905, 16.333], [3.703, 9.26, 20.046], [8.952, 3.69, 21.867], [8.811, 2.228, 14.765], [1.677, 4.248, 15.982], [3.706, 7.791, 21.439], [1.77, 9.892, 15.708], [0.204, 7.794, 21.446], [8.954, 5.13, 20.342], [1.728, 0.298, 17.849], [5.456, 1.246, 21.799], [7.205, 7.791, 21.443], [3.703, 1.285, 19.847], [7.594, 2.672, 16.275], [7.207, 9.258, 20.048], [5.456, 6.496, 21.812], [8.857, 9.358, 16.516], [0.203, 2.542, 21.437], [5.486, 2.621, 17.994], [5.455, 10.374, 20.33], [0.206, 6.541, 19.861], [8.952, 8.942, 21.871], [1.953, 10.378, 20.336], [5.452, 3.688, 21.859], [7.251, 6.665, 17.745], [6.645, 3.744, 12.123], [7.072, 10.411, 16.354], [8.795, 2.728, 18.322], [1.953, 1.25, 21.803], [8.953, 10.378, 20.336], [7.102, 1.365, 17.817], [1.958, 5.131, 20.337], [1.622, 3.344, 14.162], [8.951, 1.247, 21.81], [4.287, 2.307, 15.842], [5.446, 5.365, 18.142], [5.827, 4.018, 14.463], [10.022, 3.477, 16.337], [8.034, 9.082, 13.588], [5.097, 1.939, 13.669], [0.675, 5.927, 15.978], [7.557, 0.058, 12.808], [1.515, 7.163, 12.441], [6.974, 7.816, 14.118], [8.685, 0.992, 11.865]]}, "structure_after_r2SCAN": {"cell_angstrom": [10.5, 10.5, 27.0], "elements": "O Si O Si O O Si Si O Si O Si O O O O Si O O O O Si Si O O O Si O O O O O Si O O O O Si O O O O Si O O Si Si Si O O O Si O O Si O O O O O O Si Si O O O O O Si Si Si Si O O O O O Hf O Hf O Hf O O O O Hf O O O Hf O O O Hf Hf O O O O O Hf O O O Hf O O O O O Hf Hf Hf Hf Hf Hf O O Hf O O O O Hf Hf O Hf O O Hf O Hf O O O O Hf Hf Hf O O O O O O O Ca O Al Ca Al O", "tags": "110001111000001110101000011001101010100010010100000011001001111111111100121211121111221212211211111221221222122112122122212212122222111122121211111111111", "positions_angstrom": [[4.052, 7.251, 15.549], [6.617, 4.048, 10.484], [5.775, 4.204, 5.39], [0.482, 7.724, 6.034], [7.397, 4.171, 7.4], [2.806, 3.344, 9.71], [5.441, 0.057, 10.405], [3.706, 7.56, 13.954], [6.814, 6.162, 13.094], [7.151, 4.893, 5.953], [1.87, 5.605, 8.269], [2.647, 4.184, 8.279], [4.549, 8.046, 6.291], [10.038, 4.964, 7.265], [6.913, 2.831, 9.482], [5.5, 5.213, 10.195], [6.51, 6.343, 9.555], [0.224, 9.252, 5.489], [7.383, 7.717, 9.699], [6.677, 8.81, 7.404], [7.794, 5.279, 10.196], [1.114, 0.074, 5.942], [10.056, 5.0, 5.634], [2.691, 8.866, 8.195], [0.391, 0.531, 7.31], [9.83, 5.877, 12.218], [3.144, 1.88, 10.395], [0.072, 7.45, 7.609], [1.223, 1.496, 5.161], [10.247, 5.818, 9.745], [9.363, 3.484, 10.847], [8.544, 4.627, 5.129], [2.728, 9.434, 9.742], [0.797, 4.043, 5.153], [3.052, 1.989, 12.077], [3.434, 2.932, 5.445], [6.795, 10.303, 9.509], [5.918, 7.465, 6.922], [4.088, 4.281, 7.544], [10.306, 6.548, 5.151], [3.392, 6.433, 12.914], [8.363, 1.619, 7.495], [0.286, 5.98, 8.29], [-0.133, 8.487, 15.679], [2.669, 10.062, 5.995], [8.363, 3.82, 16.847], [9.507, 0.617, 8.117], [7.537, 9.067, 8.75], [5.611, 6.534, 8.215], [2.092, 7.518, 5.982], [8.942, 9.605, 8.222], [4.738, 3.371, 6.347], [0.639, 1.888, 11.811], [9.779, 1.185, 9.62], [7.131, 2.637, 7.885], [1.788, 3.089, 7.407], [8.271, 3.973, 13.75], [5.706, 2.26, 7.118], [6.842, 6.506, 5.985], [8.665, 7.737, 17.453], [1.821, 8.581, 10.688], [9.729, 1.9, 11.064], [6.829, 4.58, 13.363], [4.36, 9.408, 10.09], [4.735, 1.528, 10.176], [5.104, 8.489, 13.805], [5.952, 0.061, 11.916], [2.377, 0.585, 9.791], [1.67, 1.904, 13.068], [9.422, 5.114, 10.94], [1.808, 2.898, 5.769], [3.081, 8.616, 6.629], [2.309, 8.436, 14.056], [1.648, 8.79, 21.461], [1.601, 0.607, 14.009], [5.148, 8.788, 21.457], [3.471, 10.106, 15.932], [0.125, 6.851, 17.208], [8.68, -0.031, 17.759], [3.399, 2.39, 21.024], [1.61, 2.55, 17.075], [3.412, 1.261, 17.18], [7.098, 4.84, 16.255], [6.95, 7.717, 15.599], [3.401, 3.86, 19.633], [6.9, 3.859, 19.642], [5.098, 3.866, 16.162], [1.657, 6.347, 21.406], [1.895, 7.858, 17.105], [-0.102, 3.863, 19.645], [6.897, 2.386, 21.028], [8.815, 5.156, 17.794], [5.093, -0.034, 17.806], [8.647, 6.346, 21.413], [3.368, 6.446, 17.318], [-0.188, 1.518, 17.355], [9.692, 0.648, 15.529], [5.259, 7.746, 17.68], [1.594, 5.334, 17.801], [1.652, 3.539, 21.453], [6.902, 1.134, 19.442], [5.159, 9.022, 16.186], [3.406, 6.388, 19.447], [-0.11, 1.137, 19.447], [7.056, 1.241, 13.92], [5.151, 4.977, 19.93], [-0.104, 9.108, 19.648], [6.901, 6.386, 19.451], [3.303, 4.814, 15.982], [3.396, 9.108, 19.641], [8.646, 3.537, 21.461], [8.682, 2.163, 14.396], [1.395, 4.144, 15.786], [3.399, 7.639, 21.034], [1.529, 9.625, 15.457], [-0.102, 7.642, 21.041], [8.648, 4.978, 19.937], [1.426, 0.111, 17.467], [5.149, 1.094, 21.393], [6.898, 7.638, 21.038], [3.397, 1.133, 19.442], [7.383, 2.572, 15.945], [6.9, 9.106, 19.643], [5.149, 6.344, 21.407], [8.556, 9.223, 16.045], [-0.104, 2.39, 21.031], [5.204, 2.48, 17.648], [5.149, 10.222, 19.924], [-0.1, 6.389, 19.456], [8.646, 8.789, 21.465], [1.646, 10.225, 19.93], [5.145, 3.536, 21.454], [6.964, 6.545, 17.374], [6.517, 3.616, 11.989], [6.768, 10.266, 15.99], [8.526, 2.595, 18.001], [1.646, 1.098, 21.398], [8.646, 10.226, 19.931], [6.836, 1.236, 17.423], [1.651, 4.979, 19.931], [1.423, 3.217, 13.973], [8.644, 1.095, 21.404], [4.01, 2.206, 15.495], [5.138, 5.24, 17.771], [5.574, 4.021, 14.2], [9.77, 3.306, 16.016], [7.913, 9.041, 13.534], [4.978, 1.907, 13.432], [0.304, 5.764, 15.604], [7.474, 0.035, 12.749], [1.329, 7.121, 12.271], [6.741, 7.747, 13.809], [8.763, 1.133, 12.125]]}, "run_times": ["melt and quench of 2 cells with the learned potential PET-MAD, 64 runs (153 atoms): 3,004 to 7,152 s each on 4 vCPUs (AMD EPYC).", "r²SCAN relaxation, 128 runs (153 atoms): 80 to 699 s each on 16 vCPUs (AMD EPYC, Intel Xeon).", "HSE06 single point, 4 runs (153 atoms): 375 to 753 s each on 16 vCPUs (AMD EPYC, Intel Xeon)."]}